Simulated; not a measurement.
{"formula": "Ra4CaMn2MoO12", "space_group": "R3m", "property": "magnetic ordering temperature, exchange couplings and magnons", "method": {"name": "r²SCAN+U (U = 1.7 eV on Mn and 2.7 eV on Mo) fit to collinear orders' energies, with a classical Monte Carlo", "program": "The DFT code and UppASD 6.0.2", "known_error": "On oxides and fluorides with a U it was mostly too low, and came within a quarter of the measured ordering temperature for 7 of 9 in our first test but only 1 of 11 in a second, where it gave 0.1 to 2 times the measured one, and it was far too high for a ferromagnetic iodide."}, "notes": ["These values belong to the calculated collinear order, which may well not be the real one, and another order would have others.", "The couplings are from the energies of collinear orders, with the relaxed crystal held. 12 runs were made, in cells of up to 40 atoms. The k-meshes have 16 to 32 points.", "The model leaves out anisotropy, which can hold a collinear order against a small gain.", "The Curie–Weiss temperature is much rougher than an ordering temperature, and can have the wrong sign where couplings compete.", "A coupling's neighbours are the number of such pairs that an atom of its first site has, on average.", "With the same couplings, quantum spins S would have mean-field and Curie–Weiss temperatures (S + 1)/S times as large as these classical ones.", "With a U the couplings and magnons may still be too strong. Classical spins order too low, which can hide that in the temperature.", "An element's sites are numbered as they come in the structure.", "The values leave out spin–orbit coupling.", "The remaining notes are on the crystal's structure and ground state.", "Nearly all the compounds of Ra from which the hull is built are copies of like elements' compounds, so a missing competing phase is likelier than usual.", "In our tests on oxides, the gap in r²SCAN with a U missed measured ones by 0.5 eV on average, and was about as often too wide as too narrow.", "r²SCAN+U can choose the wrong magnetic order, or give one to a crystal that really has none."], "caution": "Some of these results are doubtful; see the notes after them.", "structure": {"cell": {"a": 5.963, "c": 29.217}, "sites": [["Ra", "3a", 0, 0, 0], ["Ra", "3a", 0, 0, 0.1457], ["Ra", "3a", 0, 0, 0.4071], ["Ra", "3a", 0, 0, 0.5724], ["Ca", "3a", 0, 0, 0.2828], ["Mn", "3a", 0, 0, 0.6892], ["Mn", "3a", 0, 0, 0.7759], ["Mo", "3a", 0, 0, 0.8679], ["O", "9b", 0.1435, 0.8565, 0.7367], ["O", "9b", 0.1555, 0.8445, 0.8977], ["O", "9b", 0.1827, 0.8173, 0.3223], ["O", "9b", 0.191, 0.809, 0.4862]], "relaxed_in": "r²SCAN+U (U = 1.7 eV on Mn and 2.7 eV on Mo)", "starting_structure": "a guess, made by putting other elements into another crystal's structure, with its cell estimated from like compounds, by learned potentials and a fit to DFT's volumes"}, "values": {"neel_temperature_K": null, "mean_field_temperature_K": null, "curie_weiss_temperature_K": -45, "model_keeps_the_order": false, "magnon_bandwidth_meV": null, "mean_spins_with_what_they_induce_μB": {"Mn1": 3.0, "Mn2": 3.0}, "chief_couplings": [{"pair": "Mn1–Mn2", "distance_Å": 2.53, "neighbours": 1, "spins": "opposed", "J_meV": -9.6}, {"pair": "Mn1–Mn2", "distance_Å": 6.48, "neighbours": 6, "spins": "33% opposed", "J_meV": -0.01}, {"pair": "Mn1–Mn2", "distance_Å": 7.98, "neighbours": 3, "spins": "33% opposed", "J_meV": 0.0}, {"pair": "Mn1–Mn1", "distance_Å": 5.96, "neighbours": 6, "spins": "67% opposed", "J_meV": -0.46}, {"pair": "Mn2–Mn2", "distance_Å": 5.96, "neighbours": 6, "spins": "67% opposed", "J_meV": -0.2}]}, "ground_state": {"method": "r²SCAN+U", "program": "dft", "energy_above_hull_meV_per_atom": 12, "magnetic_order": "antiferromagnetic"}, "notes_on_the_results": {"notes": ["They are fitted to E = −Σ J e·e over pairs of unit vectors, so a positive J favours parallel spins. There are 5 couplings, out to 8.0 Å, which take in those of longer bonds. The fit misses the energies by 0.01 meV per spin, where those energies span 11 meV per spin.", "All of one atom's couplings add up to: Mn1 +10.5, Mn2 +9.99 meV. In such a sum each counts as positive where it favours this order. In the model, parallel spins lie 11 meV per spin above this order, with the structure held.", "Cooled in UppASD, the model ends in a spiral or canted state, 0.16 meV per spin below this order. That gain is 3.0% of the cooled state's energy. In that state the Mn1–Mn1 pairs at 5.96 Å that are parallel in this order have a mean cosine of −0.50, and the Mn1–Mn1 pairs at 5.96 Å that are opposed in this order have a mean cosine of −0.50.", "In a classical Monte Carlo (UppASD) the cooled state orders at 2.4 K, against 41 K in mean field. Since that state isn't the collinear order that was calculated, neither of its temperatures is given as a value. In one direction its order has next to no stiffness, since its layers or chains are hardly coupled or since couplings cancel, and a lone layer or chain of such spins never quite orders. So the Monte Carlo's figure is only an estimate: the temperature at which the order spreads across the finite sample that was simulated, or across one of its layers. Whether and where the real crystal orders would depend on its anisotropy and on quantum fluctuations, which are left out."]}, "run_times": {"this_property": ["r²SCAN+U single point, 7 runs (40 atoms, 16 k-points, spin-polarised): 68 s to 3.5 min each on 16 vCPUs (Intel Xeon), summing to 12 min.", "r²SCAN+U single point, 5 runs (spin-polarised): from 44 s (20 atoms, 32 k-points) to 3.0 min (40 atoms, 16 k-points) on 4 vCPUs (Intel Xeon), summing to 8.4 min.", "UppASD, classical Heisenberg Monte Carlo temperature scan with the model's ground state (4 spins and 32 couplings per cell, supercells of some thousands of spins): 1.7 min on 16 vCPUs (AMD EPYC).", "Together these used 4.3 vCPU-hours."]}}